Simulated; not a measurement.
{"formula": "Ca3Cu2O4Cl2", "space_group": "I4/mmm", "property": "lattice thermal conductivity", "of": {"temperature_K": 300}, "method": {"name": "the phonons' Boltzmann equation with three-phonon, four-phonon and isotope scattering but none by spins, and wave-like tunnelling between branches, on forces from r²SCAN", "program": "The DFT code, phono3py 4.13 and FourPhonon 1.3, with our own scripts for the force constants", "known_error": "In our test of r²SCAN near 300 K on 44 crystals that are bonded in three dimensions, it lay typically 13% above single crystals' measured values and 50% above polycrystals', and one in ten was off by a factor of 2. None of those was a metal or a magnet, or held hydrogen."}, "notes": ["The crystal is taken as perfectly ordered, and any mixing of its elements on one kind of site, as in a solid solution, would usually lower the conductivity, and greatly if their masses differ widely.", "The conductivity is a mean over directions, for the perfect lattice as it is at 0 K, whether or not that survives to this temperature.", "The force constants were fitted to the forces in 42 randomly displaced supercells, with Born charges found by perturbation theory with PBEsol+U, on the crystal as relaxed in that, with a U of 7 eV on Cu.", "The strongest bonds set the cubic forces' share, which says little of a loosely held atom.", "The carriers' medians are weighted by the heat that each mode carries, and that of the free path needn't be the product of the other two. These medians follow whichever modes still carry the heat, so more scattering can raise them.", "The carriers' speed along a direction is only its part that way, and the figures that name no direction are of the mean.", "Branches are counted from the lowest at each wavevector.", "The phonons' mesh has 726 wavevectors, and a listed mode's share of the heat is that of all its equivalent wavevectors together. The modes nearest Γ also stand for the longer waves that the mesh misses, so their shares, and those of the lowest frequencies, depend on the mesh.", "Tunnelling between branches is in the conductivity, and is left out of the shares of the heat and of the medians.", "An element's sites are numbered in the order in which the structure lists them.", "The heat capacity and the diffusivity too are the vibrations' alone.", "Wavevectors q are in the reciprocal axes of the conventional cell.", "The remaining notes are on the crystal's structure and ground state.", "r²SCAN can choose the wrong magnetic order, or give one to a crystal that really has none."], "caution": "The crystal's structure or ground state is in some doubt; see the notes after the results.", "structure": {"cell": {"a": 3.841, "c": 21.506}, "sites": [["Ca", "2a", 0, 0, 0], ["Ca", "4e", 0, 0, 0.1457], ["Cu", "4e", 0, 0, 0.4293], ["O", "8g", 0, 0.5, 0.074], ["Cl", "4e", 0, 0, 0.2997]], "relaxed_in": "r²SCAN", "starting_structure": "a calculated one from the Materials Project"}, "values": {"conductivity_W_per_m_K": 3.7, "conductivity_by_axis_W_per_m_K": {"a": 4.9, "b": 4.9, "c": 1.2}, "isotopically_pure_conductivity_W_per_m_K": 3.7, "conductivity_in_100_nm_grains_W_per_m_K": 3.2, "conductivity_by_axis_within_one_100_nm_grain_W_per_m_K": {"a": 4.3, "b": 4.3, "c": 1.1}, "frequency_below_which_heat_is_carried_in_100_nm_grains_cm-1": {"50%": 121, "90%": 408}, "percent_of_heat_by_the_lowest_three_branches_in_100_nm_grains": 41, "lattice_thermal_diffusivity_mm2_per_s": 1.5, "isochoric_heat_capacity_MJ_per_m3_K": 2.48, "heat_carriers": {"median_free_path_nm": 4.9, "median_speed_km_per_s": 3.0, "median_lifetime_ps": 2.0, "percent_of_heat_capacity_that_carries_half_the_heat": 4.6}, "heat_carriers_along_the_best_direction": {"median_speed_km_per_s": 2.5, "median_lifetime_ps": 2.0, "percent_of_heat_capacity_that_carries_half_the_heat": 2.7}, "heat_carriers_along_the_worst_direction": {"median_speed_km_per_s": 1.4, "median_lifetime_ps": 2.5, "percent_of_heat_capacity_that_carries_half_the_heat": 1.2}, "frequency_below_which_heat_is_carried_cm-1": {"50%": 112, "90%": 330}, "percent_of_heat_by_frequency_cm-1": {"0 to 100": 46, "100 to 200": 27, "200 to 300": 14, "300 to 400": 4, "400 to 500": 1, "500 to 600": 7}, "percent_of_heat_by_branch": {"1": 12, "2": 18, "3": 16, "4": 7, "5": 6, "6": 3, "7 to 33": 38}, "modes_that_carry_the_most_heat": [{"branch": 3, "at": "q = (1/11, 0, 1/3)", "equivalent_wavevectors": 8, "frequency_cm-1": 61, "speed_km_per_s": 6.6, "lifetime_ps": 5.4, "percent_of_heat": 3.4}, {"branch": 2, "at": "q = (1/11, 0, 1/3)", "equivalent_wavevectors": 8, "frequency_cm-1": 40, "speed_km_per_s": 4.3, "lifetime_ps": 12, "percent_of_heat": 3.3}, {"branch": 2, "at": "q = (1/11, 0, 0)", "equivalent_wavevectors": 4, "frequency_cm-1": 37, "speed_km_per_s": 4.5, "lifetime_ps": 16, "percent_of_heat": 3.1}, {"branch": 3, "at": "q = (1/11, 0, 0)", "equivalent_wavevectors": 4, "frequency_cm-1": 57, "speed_km_per_s": 6.7, "lifetime_ps": 7.3, "percent_of_heat": 3.0}, {"branch": 3, "at": "q = (1/11, 0, 2/3)", "equivalent_wavevectors": 8, "frequency_cm-1": 67, "speed_km_per_s": 6.3, "lifetime_ps": 4.7, "percent_of_heat": 2.0}, {"branch": 2, "at": "q = (1/11, 0, 2/3)", "equivalent_wavevectors": 8, "frequency_cm-1": 47, "speed_km_per_s": 4.0, "lifetime_ps": 6.9, "percent_of_heat": 1.2}, {"branch": 1, "at": "q = (1/11, 0, 0)", "equivalent_wavevectors": 4, "frequency_cm-1": 24, "speed_km_per_s": 3.0, "lifetime_ps": 14, "percent_of_heat": 1.1}, {"branch": 4, "at": "q = (1/11, 0, 1)", "equivalent_wavevectors": 4, "frequency_cm-1": 70, "speed_km_per_s": 5.8, "lifetime_ps": 6.1, "percent_of_heat": 1.0}], "heat_capacity_weighted_anharmonic_linewidth_percent_of_frequency": 3.6, "cubic_forces_at_classical_thermal_displacements_percent_of_harmonic": 17, "four_phonon_percent_of_heat_carrying_phonons_scattering": 12, "tunnelling_percent_of_conductivity": 11}, "ground_state": {"method": "r²SCAN", "program": "dft", "energy_above_hull_meV_per_atom": 0, "magnetic_order": "antiferromagnetic"}, "notes_on_the_results": {"notes": ["The forces are those of the antiferromagnetic state that was calculated, at 0 K. Its spins then have less symmetry than the crystal, so the fit averages the force constants over their domains, and misses the harmonic forces by 0.9%. Heat that the spins carry is left out, and so is their scattering of phonons. That scattering would lower the lattice's part, above all where the spins are disordered. In our test at 300 K, MnF₂, MnO and MnTe, and NiO and Fe₂O₃ with a U, came out at 0.7 to 1.4 times their measured conductivities, but Cr₂O₃ at 3.4 times.", "The conductivity would be 15% higher without four-phonon scattering, and 2% lower in the relaxation-time approximation.", "Our own correction for the longest sound waves, which phono3py's mesh samples poorly, gives 8% of the conductivity.", "The grains' walls are taken to scatter every phonon. The conductivity in grains includes 0.39 W/(m K) of tunnelling, which was calculated again with the walls' scattering added to the modes' widths. The values by axis within one grain include tunnelling.", "Tunnelling isn't calculated again for the mean values without four-phonon scattering and with one isotope of each element, but is held at 0.39 W/(m K).", "By the fitted force constants, the lowest optical mode at Γ is 78 cm⁻¹, moving the atoms mostly perpendicular to c, with 38% of its kinetic energy on Ca (38% on Ca2), 35% on Cu, 16% on O and 10% on Cl; and the lowest mode of the waves that double the cell, at the zone-boundary point q = (0, 0, 1), is 37 cm⁻¹, moving the atoms mostly perpendicular to c, with 42% of its kinetic energy on Cu, 34% on Ca (19% on Ca2 and 14% on Ca1) and 20% on O. Under 40 cm⁻¹ the fit can be off by tens of cm⁻¹, and can hide a weak instability. A mode can be low because its atoms are heavy, so these shares needn't show which atom is held most loosely.", "A separate calculation of its harmonic spectrum, by frozen waves, found no imaginary mode at its own wavevectors.", "The remaining notes are on the crystal's structure and ground state.", "Without a U, the gap in r²SCAN of a compound with moments on an open d shell can be several times too narrow."]}, "run_times": {"this_property": ["Drawing of randomly displaced supercells: 1 s on 4 vCPUs (AMD EPYC).", "r²SCAN single point, 46 runs (spin-polarised): from 36 s (66 atoms, 16 k-points) to 3.9 min (110 atoms, 3×3×3 k-mesh) on 16 vCPUs, summing to 79 min.", "PBEsol+U single point, 4 runs (22 atoms, spin-polarised): from 10 s (24 k-points, light settings) to 17 s (36 k-points) on 4 vCPUs (AMD EPYC), summing to 56 s.", "PBEsol+U single point (22 atoms, 128 k-points, spin-polarised): 10 s on 16 vCPUs (AMD EPYC).", "PBEsol+U search for the lowest filling of the orbitals, 2 runs (22 atoms, 15 k-points, spin-polarised, light settings): 9 to 16 s each on 4 vCPUs (AMD EPYC).", "PBEsol+U relaxation (22 atoms, 36 k-points, spin-polarised, 7 steps): 17 s on 16 vCPUs (AMD EPYC).", "PBEsol+U single point with band energies, 4 runs (22 atoms, 128 k-points, spin-polarised): from 12 s (bands at 8 k-points) to 24 s (bands at 79 k-points) on 16 vCPUs (AMD EPYC), summing to 69 s.", "PBEsol+U DFPT permittivity and Born charges with their ground state (22 atoms, 48 k-points, 120-point k-mesh for the density and further k-points of its own for the field's response, spin-polarised): 2.1 min on 16 vCPUs (AMD EPYC).", "phono3py and FourPhonon, phonon Boltzmann transport with three-phonon scattering and randomly sampled four-phonon processes, after a fit of force constants to given forces (11 atoms, 726 three-phonon q-points): 4.0 min on 16 vCPUs (AMD EPYC).", "Together these used 23 vCPU-hours."]}}